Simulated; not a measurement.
{"formula": "LaCuSi", "space_group": "P-6m2", "property": "Bader charges", "method": {"name": "r²SCAN, with Bader's analysis of the density", "program": "our DFT code", "known_error": "In our tests on over 100 crystals, our DFT code's and VASP's mean charges of an element differed by 0.01 e in the median, and by about 0.3 e at most, in perchlorates, where our DFT code's match a calculation with all the electrons."}, "notes": ["A Bader charge is not an oxidation state: in a salt it's usually smaller, and in an alloy it also counts how the atoms share the space.", "Our own script averages the atoms' charges, and gives any maximum of the density on a bond between two like atoms of a non-metal or metalloid to those atoms.", "Electrons between the atoms, as in an electride, count as an atom's unless the density has a maximum there."], "structure": {"cell": {"a": 4.173, "c": 4.263}, "sites": [["La", "1a", 0, 0, 0], ["Cu", "1d", "1/3", "2/3", 0.5], ["Si", "1f", "2/3", "1/3", 0.5]], "relaxed_in": "r²SCAN", "starting_structure": "a calculated one from the Materials Project"}, "values": {"mean_charges_e": {"La": 1.53, "Cu": -0.56, "Si": -0.97}, "mean_basin_volumes_Å3": {"La": 22.5, "Cu": 18.2, "Si": 23.5}}, "ground_state": {"method": "r²SCAN", "program": "our DFT code", "energy_above_hull_meV_per_atom": 12, "magnetic_order": "none"}, "notes_on_the_results": {"notes": ["The remaining notes are on the crystal's structure and ground state.", "The crystal lies 12 meV per atom above another structure of this formula, a measured one (COD 1542213) in space group P6_3/mmc."]}, "run_times": {"this_property": ["Our DFT code, r²SCAN single point with Bader charges (3 atoms, 16×16×16 k-mesh): 20 s on 4 vCPUs (AMD EPYC)."]}}